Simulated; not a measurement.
{"material": "Mg2Cu3Si", "structure_type": "space group P6_3/mmc", "space_group": "P6_3/mmc (194)", "method": "Plane-wave PAW DFT, on a perfect, fully ordered crystal. r²SCAN, PBEsol and RPBE each relaxed it at 0 K within its space group, and searched its primitive cell for a lower electronic or magnetic state. Each keeps its own lattice. The main method is r²SCAN, whose lattice and moments any further method takes, with no such search. Spin–orbit coupling is left out unless it's named. Each film or square line is a flawless single crystal at 295 K, with the bulk's bands, and with walls that are assumed to scatter every electron diffusely. Grain boundaries, liners, surface states and confinement are left out, so the narrowest widths only show that model's limit. It's solved in the relaxation-time approximation, in which each state takes the transport time of the nearest patch of the Fermi surface in the bulk's full Boltzmann solution for scattering by phonons. A mean is over 192 evenly spread orientations, as for long grains in series.", "lab_check": "This model passed its lab check on elemental metals' films. With diffuse faces the main method differed from 16 measured rises in resistivity of thin single-crystal films, of 6 elemental metals and nearly all from one laboratory, by 39% on average (12 too low), where our limit for passing is 50%, and gave about half of the one magnet's. It differed from 12 less certain values by a factor of 1.5 on average. An earlier study of this model missed a stricter limit on more films. Lines are unchecked. No compound has a firm check.", "conventional_cell_by_method": {"r²SCAN": {"a_A": 4.9745, "c_A": 7.8202}, "PBEsol": {"a_A": 4.9644, "c_A": 7.796}, "RPBE": {"a_A": 5.0837, "c_A": 7.972}}, "primitive_cell_in_r²SCAN": {"vectors_A": [[4.9745, 0.0, 0.0], [-2.4872, 4.308, 0.0], [0.0, 0.0, 7.8202]], "fractional_sites": [["Mg", 0.3333, 0.6667, 0.0609], ["Mg", 0.6667, 0.3333, 0.5609], ["Mg", 0.6667, 0.3333, 0.9391], ["Mg", 0.3333, 0.6667, 0.4391], ["Cu", 0.8317, 0.6634, 0.25], ["Cu", 0.3366, 0.1683, 0.25], ["Cu", 0.8317, 0.1683, 0.25], ["Cu", 0.1683, 0.3366, 0.75], ["Cu", 0.6634, 0.8317, 0.75], ["Cu", 0.1683, 0.8317, 0.75], ["Si", 0.0, 0.0, 0.0], ["Si", 0.0, 0.0, 0.5]]}, "largest_difference_from_a_fuller_solution_on_the_Cartesian_axes_at_5_to_20_nm_percent": {"r²SCAN": 2.5, "PBEsol": 2.6, "RPBE": 2.7}, "widths_nm": [2, 3, 4, 5, 7, 10, 15, 20, 30, 50], "mean_resistivity_uohm_cm": {"r²SCAN": {"bulk": 8.01, "film": [43.5, 33.0, 27.4, 23.9, 19.7, 16.4, 13.7, 12.2, 10.8, 9.61], "line": [93.2, 65.1, 51.0, 42.5, 32.7, 25.2, 19.4, 16.5, 13.5, 11.2]}, "PBEsol": {"bulk": 7.83, "film": [42.8, 32.4, 26.9, 23.5, 19.4, 16.1, 13.4, 12.0, 10.6, 9.41], "line": [91.7, 64.1, 50.2, 41.8, 32.1, 24.8, 19.1, 16.2, 13.3, 11.0]}, "RPBE": {"bulk": 9.66, "film": [47.1, 36.0, 30.1, 26.4, 21.9, 18.4, 15.6, 14.1, 12.5, 11.3], "line": [98.1, 69.0, 54.3, 45.5, 35.3, 27.5, 21.5, 18.4, 15.3, 12.9]}}, "least_and_most_of_the_orientations_tried_in_r²SCAN_uohm_cm": {"film": {"5 nm": [10.2, 34.0], "10 nm": [7.5, 22.1], "20 nm": [5.98, 15.7]}, "line": {"5 nm": [16.9, 58.6], "10 nm": [10.7, 33.5], "20 nm": [7.52, 21.1]}}, "by_top_face_in_r²SCAN_uohm_cm": {"(0001), with the current along [11-20]": {"film": {"5 nm": 22.0, "10 nm": 16.8, "20 nm": 13.7}, "line": {"5 nm": 33.7, "10 nm": 23.3, "20 nm": 17.2}}, "(0001), with the current at right angles to [11-20]": {"film": {"5 nm": 22.0, "10 nm": 16.8, "20 nm": 13.7}, "line": {"5 nm": 58.3, "10 nm": 33.3, "20 nm": 20.9}}, "(10-10), with the current along [-12-10]": {"film": {"5 nm": 19.4, "10 nm": 15.5, "20 nm": 13.1}, "line": {"5 nm": 33.7, "10 nm": 23.3, "20 nm": 17.2}}, "(10-10), with the current at right angles to [-12-10]": {"film": {"5 nm": 10.3, "10 nm": 7.54, "20 nm": 5.99}, "line": {"5 nm": 16.9, "10 nm": 10.7, "20 nm": 7.52}}, "(11-20), with the current along [0001]": {"film": {"5 nm": 10.2, "10 nm": 7.5, "20 nm": 5.98}, "line": {"5 nm": 16.9, "10 nm": 10.7, "20 nm": 7.52}}, "(11-20), with the current at right angles to [0001]": {"film": {"5 nm": 31.7, "10 nm": 21.3, "20 nm": 15.5}, "line": {"5 nm": 58.3, "10 nm": 33.3, "20 nm": 20.9}}, "(10-11), with the current along [-12-10]": {"film": {"5 nm": 22.0, "10 nm": 16.9, "20 nm": 13.7}, "line": {"5 nm": 33.9, "10 nm": 23.4, "20 nm": 17.4}}, "(10-11), with the current at right angles to [-12-10]": {"film": {"5 nm": 15.7, "10 nm": 11.3, "20 nm": 8.64}, "line": {"5 nm": 24.3, "10 nm": 15.5, "20 nm": 10.7}}}, "mean_resistivity_of_a_10_nm_line": {"range_across_methods_as_percent_of_their_mean": 11.0, "over_copper's_in_the_same_functional": {"r²SCAN": 3.11, "PBEsol": 3.09, "RPBE": 3.17}}, "mean_resistivity_of_a_5_nm_line": {"range_across_methods_as_percent_of_their_mean": 8.5, "over_copper's_in_the_same_functional": {"r²SCAN": 2.93, "PBEsol": 2.91, "RPBE": 2.95}}, "run_times": ["r²SCAN relaxation of the crystal, with a search for lower electronic states, in the DFT code (12 atoms): 87 s on 32 vCPUs (Intel Xeon).", "PBEsol relaxation of the crystal, with a search for lower electronic states, in the DFT code (12 atoms): 83 s on 32 vCPUs (AMD EPYC 9755).", "RPBE relaxation of the crystal, with a search for lower electronic states, in the DFT code (12 atoms): 84 s on 32 vCPUs (AMD EPYC 9755).", "r²SCAN phonons and phonon-limited resistivity, in the DFT code (12 atoms): 121 s on one H100.", "PBEsol phonons and phonon-limited resistivity, in the DFT code (12 atoms): 2,452 s on 32 vCPUs (AMD EPYC 9755).", "RPBE phonons and phonon-limited resistivity, in the DFT code (12 atoms): 1,713 s on 32 vCPUs (AMD EPYC 9755)."]}